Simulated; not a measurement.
{"formula": "CsLu7Se11", "space_group": "Cmce", "property": "relaxed structure and ground state", "method": {"name": "revPBE", "program": "dft", "in_general": "The crystal is relaxed with density functional theory in a plane-wave PAW code, using revPBE, a GGA functional, with spin. DFT starts from a learned potential's guess (PET-MAD or PET-OMat) where that lies near the starting structure, and from the starting structure too where the guess goes far. A few collinear magnetic orders are tried wherever a moment survives, and the relaxation keeps the starting symmetry unless such an order lowers it. All this is at 0 K, for perfectly ordered crystals, without zero-point energy, spin–orbit coupling, a Hubbard U or long-range dispersion forces."}, "values": {"volume_Å3_per_atom": 30.0, "density_g_per_cm3": 6.49, "formation_energy_eV_per_atom": -1.755, "band_gap_eV": 1.69, "least_direct_gap_eV": 1.78, "magnetic_order": "none"}, "structure": {"cell": {"a": 16.27, "b": 14.099, "c": 19.879}, "sites": [["Cs", "8f", 0, 0.0856, 0.0989], ["Lu", "8c", 0.25, 0.25, 0], ["Lu", "8d", 0.3761, 0, 0], ["Lu", "8f", 0, 0.0943, 0.6752], ["Lu", "16g", 0.1272, 0.1745, 0.3281], ["Lu", "16g", 0.248, 0.0821, 0.8404], ["Se", "8e", 0.25, 0.2602, 0.25], ["Se", "8f", 0, 0.0745, 0.4098], ["Se", "8f", 0, 0.24, 0.2486], ["Se", "16g", 0.1247, 0.1626, 0.5818], ["Se", "16g", 0.1302, 0.1712, 0.9163], ["Se", "16g", 0.1293, 0.0023, 0.7459], ["Se", "16g", 0.2437, 0.0853, 0.4175]], "relaxed_in": "revPBE", "starting_structure": "a measured one from the Crystallography Open Database", "before_relaxation": {"space_group": "Cmce", "cell": {"a": 15.849, "b": 13.858, "c": 19.509}, "sites": [["Cs", "8f", 0, 0.0869, 0.0931], ["Lu", "8c", 0.25, 0.25, 0], ["Lu", "8d", 0.3752, 0, 0], ["Lu", "8f", 0, 0.0953, 0.6754], ["Lu", "16g", 0.1266, 0.1742, 0.3281], ["Lu", "16g", 0.2456, 0.0816, 0.8405], ["Se", "8e", 0.25, 0.2606, 0.25], ["Se", "8f", 0, 0.0756, 0.4104], ["Se", "8f", 0, 0.237, 0.2459], ["Se", "16g", 0.1244, 0.1634, 0.5818], ["Se", "16g", 0.1264, 0.1703, 0.9175], ["Se", "16g", 0.1288, 0.0015, 0.7468], ["Se", "16g", 0.2468, 0.0861, 0.417]]}}, "measured": ["Measured at an unlisted temperature: a = 15.849 Å, b = 13.858 Å and c = 19.509 Å (Lin et al., Inorganic Chemistry, 2012; COD 4328907). The relaxed volume is 6.4% larger. In the measured cell, the relaxed fractional coordinates put every atom within 0.12 Å of its measured place. One Cs atom's nearest Cs in the measured crystal lies at 4.36 Å, and in the relaxed one those two lie 4.61 Å apart. Either the calculation or the measurement may be at fault, since published coordinates are often much less sure than the cell."], "notes_on_the_results": {"notes": ["Relaxed CsLu₇Se₁₁: space group Cmce, 76 atoms in the primitive cell, 30.00 Å³ per atom, 6.49 g/cm³", "Neighbours: Cs has 11 Se at 3.69 to 4.37 Å. Lu1, Lu2, Lu3 and Lu4 have 6 Se at 2.76 to 2.98 Å [LuSe₆ octahedron, angles 83 to 97°]. Lu5 has 6 Se at 2.74 to 2.92 Å and 1 Lu at 3.59 Å [LuSe₆ octahedron, angles 84 to 97°]. Se1 has 4 Lu (2 at 2.80 and 2 at 2.86 Å). Se2 has 5 Lu (2 at 2.90, 1 at 2.92 and 2 at 2.98 Å). Se3 has 3 Lu at 2.76 Å and 1 Cs at 3.69 Å. Se4 and Se6 have 4 Lu at 2.81 to 2.92 Å and 1 Cs at 3.93 to 4.10 Å. Se5 has 3 Lu (1 at 2.74 and 2 at 2.79 Å) and 2 Cs at 4.21 and 4.37 Å. Se7 has 4 Lu (2 at 2.82, 1 at 2.84 and 1 at 2.89 Å) and 1 Cs at 4.18 Å.", "Formation energy: −1.755 eV per atom, from bcc Cs (space group Im-3m), hcp Lu (space group P6_3/mmc) and trigonal Se (space group P3_121).", "Magnetism: no moments survive from a start with parallel spins.", "Band gap (revPBE): 1.69 eV, indirect, from Γ to the zone-boundary point k = (1, 0, 0). The least direct gap is 1.78 eV, at the zone-boundary point k = (1, 0, 0). Here k is in the reciprocal axes of the conventional cell."]}, "run_times": {"this_calculation": ["The learned potential PET-MAD, first guess at the structure, which DFT may not use (76 atoms): 16 s on 4 vCPUs (AMD EPYC).", "revPBE single point, 2 runs (76 atoms): 76 s (8 k-points, spin-polarised) and 83 s (18 k-points) on 16 vCPUs.", "revPBE relaxation (76 atoms, 8 k-points, 5 steps): 55 s on 16 vCPUs (AMD EPYC).", "revPBE single point with band energies, 2 runs (76 atoms, 8 k-points): 71 s (bands at 8 k-points) and 2.4 min (bands at 13 k-points) on 16 vCPUs.", "Together these used 1.9 vCPU-hours."]}}